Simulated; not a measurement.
{"formula": "ThRuOsGe2", "space_group": "I-4m2", "property": "band gap", "method": {"name": "HSE06, without phonons or spin–orbit coupling", "program": "dft", "known_error": "In our tests HSE06 closed several narrow gaps, of up to 0.3 eV, and an optical one of 0.75 eV. A zero can also be false where the real crystal has a lower symmetry."}, "values": {"band_gap_eV": 0.0, "band_gap_with_spin_orbit_eV": null}, "structure": {"cell": {"a": 4.298, "c": 9.918}, "sites": [["Th", "2a", 0, 0, 0], ["Ru", "2c", 0, 0.5, 0.25], ["Os", "2d", 0, 0.5, 0.75], ["Ge", "4e", 0, 0, 0.369]], "relaxed_in": "r²SCAN", "starting_structure": "a calculated one from the Alexandria database"}, "ground_state": {"method": "r²SCAN", "program": "dft", "energy_above_hull_meV_per_atom": 1, "band_gap_eV": 0.0, "band_gap_with_spin_orbit_eV": 0.0, "magnetic_order": "none"}, "notes_on_the_results": {"notes": ["HSE06 with spin–orbit coupling wasn't run, since so plain a metal would have no gap with it either."]}, "run_times": {"this_property": ["HSE06 single point with band energies (5 atoms, 243 k-points, bands at 8 k-points): 28 s on 16 vCPUs (Intel Xeon)."]}}